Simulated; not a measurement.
{"formula": "Pb3Bi2S6", "space_group": "C2/m", "property": "spin–orbit splittings at the band edges", "method": {"name": "r²SCAN with spin–orbit coupling", "program": "dft", "known_error": "In our tests on 11 semiconductors with no atom heavier than tellurium, r²SCAN's split-off energies were typically 5% under the measured ones (in Carrier and Wei, arXiv:cond-mat/0403409), while its gaps are usually too narrow, and its spin splittings have had only one test against measurement (Sakano et al., arXiv:1205.3005)."}, "notes": ["The bands, and so the gap, were made self-consistent with spin–orbit coupling, with no atom moved.", "The crystal has an inversion, which with time reversal keeps every level twofold, so no band's spins are split.", "Coordinates of k are in the reciprocal axes of the conventional cell.", "The remaining notes are on the crystal's structure and ground state.", "The ground state's two gaps alone don't show whether spin–orbit coupling has inverted the bands.", "Without spin–orbit coupling, the gap in r²SCAN+rVV10 of a compound of Pb, Bi or Po can be far wider than the real one, as it is in PbTe and Bi₂Te₃.", "With spin–orbit coupling a gap in r²SCAN+rVV10 is usually too narrow, unless the bands are inverted, so it needn't be nearer the real one than the gap without."], "caution": "Some of these results are doubtful; see the notes after them.", "structure": {"cell": {"a": 13.523, "b": 4.074, "c": 20.939, "beta": 92.71}, "sites": [["Pb", "4i", 0.0775, 0, 0.3643], ["Pb", "4i", 0.1742, 0, 0.7639], ["Pb", "4i", 0.3643, 0, 0.0456], ["Bi", "4i", 0.0959, 0, 0.1352], ["Bi", "4i", 0.3589, 0, 0.4506], ["S", "2a", 0, 0, 0], ["S", "2c", 0, 0, 0.5], ["S", "4i", 0.1829, 0, 0.2504], ["S", "4i", 0.266, 0, 0.8977], ["S", "4i", 0.2697, 0, 0.5822], ["S", "4i", 0.4356, 0, 0.3358], ["S", "4i", 0.464, 0, 0.1637]], "relaxed_in": "r²SCAN+rVV10", "starting_structure": "a calculated one from the Materials Project"}, "values": {"r²SCAN_gap_without_the_coupling_eV": 0.79, "r²SCAN_gap_with_the_coupling_eV": 0.28, "valence_top_at": "zone-boundary point k = (1, 0, 0)", "conduction_bottom_at": "zone-boundary point k = (1, 0, 0)", "valence_spin_splitting_meV": 0, "valence_spin_splitting_coefficient_α_eV_Å": 0, "conduction_spin_splitting_meV": 0, "conduction_spin_splitting_coefficient_α_eV_Å": 0}, "ground_state": {"method": "r²SCAN+rVV10", "program": "dft", "energy_above_hull_meV_per_atom": 4, "magnetic_order": "none"}, "notes_on_the_results": {"notes": ["In so narrow a gap the coupling may have inverted the bands, which this calculation doesn't check.", "Without the coupling, neither edge is a threefold level that lies clear of the other bands, so no split-off energy is given."]}, "run_times": {"this_property": ["r²SCAN single point (22 atoms, 24 k-points): 20 s on 4 vCPUs (AMD EPYC).", "r²SCAN single point (22 atoms, 80 k-points): 15 s on 16 vCPUs (AMD EPYC).", "r²SCAN single point with band energies, 2 runs (22 atoms, 48 k-points): 11 s (bands at 6 k-points) and 19 s (bands at 77 k-points) on 16 vCPUs (AMD EPYC).", "r²SCAN+SOC single point with band energies (22 atoms, 40 k-points, with a search for the band edges over many further k-points): 36 s on 16 vCPUs (AMD EPYC).", "Together these used 23 vCPU-minutes."]}}